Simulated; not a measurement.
{"material": "amorphous SiO₂/largely crystalline HfO₂ with an oxide layer of 75% P and 25% Pa", "family": "dipole layers between amorphous silica and largely crystalline hafnia", "design": {"dopant": "P", "codopant": "Pa", "share": 25}, "added_cations_1e14_per_cm2": {"P": 5.44, "Pa": 1.81}, "method": "Learned potentials made this structure. NEP89 quenched the two films, and PET-MAD relaxed them, and then, with every mass set to 25 u, melted the middle of the stack at 5000 K, held it at 3200 K for 4.5 ps, cooled it to 1400 K in 9 ps and then to 100 K, and relaxed it. r²SCAN at 500 eV (PAW, Γ point, dipole correction) then relaxed it for up to 12 steps, towards 0.12 eV/Å. Atoms tagged 0 stayed where the potentials put them, and those tagged 2 moved as one body. The undoped stacks' and crystalline oxides' values were calculated beforehand in the DFT code, with the same PAW files. A threshold shift is the vacuum step of a blank, which is the same stack with a layer of HfO₂, less this stack's. In trials with P alone, no chain of bonds joined the silica to the hafnia in 3 of 16 cells. The shift of such a cell is that of two separate faces with the oxide between them, and not of a bonded gate stack.", "check_against_measurements": "This method missed its check: for six elements, differences between mean shifts were 0.32 V off, where 0.25 was allowed and predicting no change gives 0.44. That supports a large change's direction, and not its size. The other quantities are unchecked. No measured shift was compared for P. No measured shift was compared for Pa.", "limits": "There is no silicon channel, gate metal or fixed charge, and the layer was put at the interface by hand. The potentials have no explicit long-range electrostatics. PET-MAD's energies favour large dipoles more than r²SCAN's do, so it probably exaggerates differences between layers. The slab's free faces can set its gap. The melt's height is fixed by an assumed volume for each oxide, which the added thickness mostly repeats.", "note": "This is one small glass. Its step scatters from glass to glass by 0.6 to 1.2 V, depending on the layer, so only the mean of many is a prediction. A state's shares are as the DFT code divides it among the atoms, and another division would give other shares.", "zero_of_the_shifts": "The blank only adds HfO₂ to HfO₂, which should shift nothing, yet its vacuum step lies 0.26 ± 0.05 V from that of the stack with no layer, for an unknown cause. So the zero of these shifts is unsure by about that much, and those from the blank were mostly more negative than the measured ones.", "threshold_shift_of_all_cells_V": {"mean": -0.594, "standard_error": 0.094, "cells": 126, "mean_from_the_stack_with_no_layer": -0.326}, "r2SCAN": {"vacuum_step_hafnia_less_silica_eV": -0.883, "slab_gap_eV": 2.21, "highest_filled_state_shares": {"O": 0.96, "Si": 0.0, "Hf": 0.04, "Pa": 0.0, "P": 0.0}, "lowest_empty_state_shares": {"O": 0.09, "Si": 0.0, "Hf": 0.01, "Pa": 0.9, "P": 0.0}, "threshold_shift_V": -0.761, "largest_force_left_eV_per_angstrom": 0.102, "dopants": {"P": {"effective_coordination_number": 3.92, "oxygen_bond_angstrom": 1.535, "share_of_its_oxygens_on_Si": 0.14, "share_of_its_oxygens_on_Hf": 0.68}, "Pa": {"effective_coordination_number": 5.12, "oxygen_bond_angstrom": 2.196, "share_of_its_oxygens_on_Si": 0.23, "share_of_its_oxygens_on_Hf": 0.62}}, "Si_O_Si_bridges": 45, "oxygens_on_one_Si": 6, "O_O_bonds": 0}, "structure_from_the_learned_potentials": {"cell_angstrom": [10.5, 10.5, 30.0], "elements": "O Si Si O O Si Si O O Si O O Si O O O O O Si O O O O O O O O O Si O O Si O O O Si Si O O O Si O O O Si O O Si O O Si Si Si O Si O O O O Si O O Si Si Si O Si Si O O O O O O Hf O Hf Hf O O O O Hf Hf O Hf O O O O O O Hf Hf O O Hf Hf O O Hf O O Hf Hf O O O O Hf Hf O O Hf O O Hf O O O O O Hf O O Hf O Hf O Hf O O O O Hf O O O Hf O O O O Hf Pa P O O P P O O O O Pa O O O P O O O O O O O O P P O O O", "tags": "0111010000010110100011110101010100000000111101111010001110010101110110011122112221212211122212112211221222211112112111221212121112222212112211211111111111111111111111111111", "positions_angstrom": [[0.079, 10.281, 7.567], [8.992, 2.116, 10.579], [0.808, 3.498, 11.34], [1.023, 3.725, 9.744], [1.404, 2.57, 7.363], [6.932, 3.629, 8.891], [5.028, 10.358, 6.932], [2.867, 2.865, 5.253], [10.083, 4.404, 7.587], [9.795, 4.608, 5.976], [2.537, 8.238, 8.336], [8.283, 3.184, 9.622], [1.362, 2.436, 5.742], [1.945, 10.234, 10.395], [6.068, 9.837, 11.044], [9.0, 10.304, 5.408], [1.065, 4.883, 12.101], [5.268, 10.115, 8.511], [1.043, 3.939, 8.163], [8.203, 4.44, 5.624], [0.872, 7.897, 10.181], [8.79, 6.727, 9.775], [3.834, 1.494, 10.702], [3.897, 8.587, 10.347], [4.459, 1.349, 6.628], [2.846, 0.185, 12.868], [0.972, 0.906, 5.352], [6.359, 7.878, 9.317], [0.024, 10.211, 5.93], [4.555, 3.973, 11.715], [4.045, 9.175, 6.399], [6.743, 0.453, 11.968], [6.815, 3.069, 7.408], [0.403, 8.743, 5.409], [2.076, 5.134, 7.768], [9.358, 0.05, 8.62], [3.682, 5.298, 7.99], [0.218, 3.483, 5.215], [10.279, 6.094, 5.526], [7.656, 1.917, 5.289], [7.129, 6.508, 9.766], [1.201, 4.53, 17.733], [9.787, 3.011, 11.638], [5.811, 1.73, 12.261], [0.621, 7.326, 6.149], [4.062, 5.408, 9.555], [8.068, 1.038, 11.329], [5.361, 9.084, 9.783], [9.107, 9.1, 9.25], [2.228, 7.192, 5.938], [2.346, 9.689, 14.035], [4.264, 2.882, 6.099], [7.805, 0.562, 6.153], [8.265, 0.832, 7.698], [2.525, 0.871, 11.416], [5.786, 2.888, 9.757], [6.903, 5.246, 8.761], [6.435, 10.212, 6.149], [4.238, 3.925, 7.357], [4.637, 5.48, 11.078], [4.31, 6.599, 7.237], [3.611, 6.318, 11.983], [3.308, 7.849, 6.947], [4.983, 2.55, 11.11], [2.302, 8.725, 9.856], [9.907, 1.136, 9.68], [7.058, 3.302, 5.837], [10.019, 7.723, 9.211], [6.21, 6.028, 11.071], [5.545, 3.432, 5.22], [0.199, 7.421, 7.733], [1.631, 2.162, 11.756], [8.944, 7.251, 21.091], [9.055, 9.075, 19.167], [4.306, 3.78, 23.259], [0.424, 3.783, 24.734], [2.865, 9.219, 20.639], [2.969, 5.403, 20.66], [5.721, 5.535, 22.776], [3.192, 5.53, 22.971], [2.866, 0.279, 24.782], [5.921, 8.452, 14.412], [6.97, 2.029, 24.36], [4.956, 7.287, 18.666], [8.443, 5.53, 22.972], [6.97, 9.028, 24.36], [1.908, 3.536, 20.254], [8.264, 3.44, 16.782], [7.966, 5.934, 15.028], [8.115, 7.278, 24.783], [5.675, 3.783, 24.732], [5.719, 2.033, 22.774], [10.187, 7.354, 19.413], [1.721, 9.027, 24.361], [5.796, 2.006, 16.79], [6.925, 0.408, 20.905], [1.72, 5.529, 24.362], [4.307, 7.28, 23.261], [9.429, 0.258, 21.1], [3.949, 8.903, 19.069], [1.72, 2.029, 24.36], [0.425, 0.283, 24.733], [9.251, 3.803, 21.143], [9.558, 3.78, 23.26], [9.557, 7.281, 23.26], [0.424, 7.284, 24.736], [0.47, 2.034, 22.776], [6.519, 5.922, 18.063], [4.083, 0.264, 21.207], [7.76, 1.541, 16.79], [2.347, 3.591, 16.013], [3.193, 9.029, 22.972], [3.388, 7.318, 21.216], [8.061, 5.359, 17.076], [8.116, 0.278, 24.782], [6.904, 3.608, 20.145], [0.081, 4.047, 19.673], [4.116, 3.767, 21.229], [2.865, 7.277, 24.784], [3.192, 2.031, 22.97], [4.11, 3.893, 17.099], [8.442, 9.03, 22.971], [3.31, 2.014, 20.55], [2.866, 3.779, 24.785], [0.968, 5.916, 20.169], [9.556, 0.281, 23.258], [7.926, 1.116, 18.609], [7.802, 9.192, 20.795], [6.524, 7.78, 19.992], [4.306, 0.28, 23.259], [5.674, 0.284, 24.732], [0.472, 5.534, 22.777], [8.443, 2.031, 22.97], [5.674, 7.283, 24.735], [0.07, 0.14, 19.359], [0.471, 9.033, 22.776], [0.876, 7.096, 17.696], [10.045, 2.149, 19.324], [6.971, 5.529, 24.361], [5.721, 9.033, 22.777], [3.313, 1.771, 16.421], [4.976, 5.734, 20.035], [8.116, 3.779, 24.784], [8.135, 1.927, 20.48], [2.122, 6.123, 13.509], [4.422, 2.388, 17.303], [4.053, 6.905, 14.537], [10.325, 6.789, 14.494], [1.844, 5.965, 17.536], [4.573, 8.109, 15.228], [7.23, 10.265, 13.384], [0.835, 2.26, 15.802], [7.039, 10.162, 15.878], [9.027, 7.244, 16.687], [7.051, 5.552, 20.488], [0.669, 0.24, 17.374], [1.018, 8.789, 19.882], [4.967, 7.911, 16.664], [7.166, 9.374, 14.631], [1.176, 10.408, 14.944], [8.412, 8.439, 14.51], [3.654, 9.358, 15.039], [4.26, 2.001, 18.78], [3.068, 6.115, 18.503], [2.601, 4.17, 14.179], [9.403, 0.757, 15.711], [1.862, 8.296, 13.42], [9.018, 7.052, 15.158], [0.404, 0.804, 15.982], [9.108, 5.491, 18.868], [1.836, 0.644, 20.148], [2.323, 5.803, 16.097]]}, "structure_after_r2SCAN": {"cell_angstrom": [10.5, 10.5, 30.0], "elements": "O Si Si O O Si Si O O Si O O Si O O O O O Si O O O O O O O O O Si O O Si O O O Si Si O O O Si O O O Si O O Si O O Si Si Si O Si O O O O Si O O Si Si Si O Si Si O O O O O O Hf O Hf Hf O O O O Hf Hf O Hf O O O O O O Hf Hf O O Hf Hf O O Hf O O Hf Hf O O O O Hf Hf O O Hf O O Hf O O O O O Hf O O Hf O Hf O Hf O O O O Hf O O O Hf O O O O Hf Pa P O O P P O O O O Pa O O O P O O O O O O O O P P O O O", "tags": "0111010000010110100011110101010100000000111101111010001110010101110110011122112221212211122212112211221222211112112111221212121112222212112211211111111111111111111111111111", "positions_angstrom": [[0.079, 10.281, 7.567], [9.017, 2.136, 10.547], [0.839, 3.464, 11.334], [1.038, 3.694, 9.737], [1.404, 2.57, 7.363], [6.977, 3.645, 8.882], [5.028, 10.358, 6.932], [2.867, 2.865, 5.253], [10.083, 4.404, 7.587], [9.795, 4.608, 5.976], [2.537, 8.238, 8.336], [8.353, 3.228, 9.583], [1.362, 2.436, 5.742], [1.968, 10.254, 10.343], [6.08, 9.814, 11.043], [9.0, 10.304, 5.408], [1.146, 4.844, 12.082], [5.268, 10.115, 8.511], [1.043, 3.939, 8.163], [8.203, 4.44, 5.624], [0.876, 7.919, 10.173], [8.802, 6.734, 9.775], [3.849, 1.549, 10.624], [3.904, 8.594, 10.336], [4.459, 1.349, 6.628], [2.993, 0.152, 12.765], [0.972, 0.906, 5.352], [6.363, 7.874, 9.3], [0.024, 10.211, 5.93], [4.61, 3.98, 11.715], [4.045, 9.175, 6.399], [6.759, 0.45, 11.938], [6.815, 3.069, 7.408], [0.403, 8.743, 5.409], [2.076, 5.134, 7.768], [9.358, 0.05, 8.62], [3.682, 5.298, 7.99], [0.218, 3.483, 5.215], [10.279, 6.094, 5.526], [7.656, 1.917, 5.289], [7.146, 6.512, 9.747], [1.423, 4.487, 17.609], [9.814, 2.995, 11.637], [5.793, 1.698, 12.258], [0.621, 7.326, 6.149], [4.09, 5.389, 9.542], [8.03, 1.08, 11.239], [5.369, 9.08, 9.776], [9.109, 9.104, 9.253], [2.228, 7.192, 5.938], [2.504, 9.659, 13.937], [4.264, 2.882, 6.099], [7.805, 0.562, 6.153], [8.265, 0.832, 7.698], [2.578, 0.875, 11.36], [5.86, 2.899, 9.775], [6.922, 5.26, 8.731], [6.435, 10.212, 6.149], [4.238, 3.925, 7.357], [4.671, 5.475, 11.057], [4.31, 6.599, 7.237], [3.619, 6.324, 11.916], [3.308, 7.849, 6.947], [5.017, 2.556, 11.099], [2.311, 8.733, 9.846], [9.93, 1.136, 9.668], [7.058, 3.302, 5.837], [10.025, 7.73, 9.208], [6.238, 6.023, 11.051], [5.545, 3.432, 5.22], [0.199, 7.421, 7.733], [1.656, 2.127, 11.759], [9.179, 7.222, 20.956], [9.278, 9.038, 19.029], [4.543, 3.763, 23.106], [0.661, 3.766, 24.58], [3.098, 9.211, 20.489], [3.222, 5.379, 20.527], [5.959, 5.518, 22.623], [3.429, 5.513, 22.818], [3.103, 0.262, 24.629], [6.063, 8.405, 14.285], [7.207, 2.012, 24.206], [5.186, 7.26, 18.554], [8.68, 5.513, 22.818], [7.208, 9.011, 24.207], [2.123, 3.529, 20.149], [8.382, 3.396, 16.633], [8.085, 5.861, 14.848], [8.352, 7.261, 24.63], [5.912, 3.766, 24.578], [5.956, 2.016, 22.621], [10.43, 7.341, 19.305], [1.958, 9.01, 24.208], [5.955, 1.827, 16.639], [7.146, 0.379, 20.695], [1.958, 5.512, 24.209], [4.544, 7.263, 23.108], [9.641, 0.235, 20.951], [4.195, 8.889, 18.934], [1.958, 2.012, 24.206], [0.662, 0.266, 24.58], [9.423, 3.828, 20.997], [9.795, 3.763, 23.106], [9.794, 7.264, 23.107], [0.661, 7.267, 24.582], [0.707, 2.017, 22.623], [6.753, 5.912, 17.932], [4.305, 0.252, 21.058], [7.94, 1.48, 16.641], [2.542, 3.541, 15.898], [3.43, 9.012, 22.818], [3.634, 7.303, 21.049], [8.257, 5.32, 16.929], [8.353, 0.261, 24.629], [7.144, 3.583, 19.922], [0.305, 4.044, 19.568], [4.354, 3.743, 21.077], [3.102, 7.26, 24.631], [3.429, 2.014, 22.817], [4.366, 3.811, 16.876], [8.68, 9.013, 22.818], [3.514, 1.997, 20.429], [3.104, 3.762, 24.632], [1.22, 5.906, 20.03], [9.793, 0.264, 23.105], [8.246, 1.086, 18.441], [8.028, 9.162, 20.658], [6.776, 7.712, 19.869], [4.543, 0.263, 23.106], [5.911, 0.267, 24.579], [0.709, 5.517, 22.624], [8.68, 2.014, 22.816], [5.911, 7.266, 24.582], [0.281, 0.123, 19.215], [0.708, 9.016, 22.622], [1.084, 7.062, 17.568], [10.289, 2.15, 19.241], [7.208, 5.512, 24.208], [5.958, 9.016, 22.624], [3.458, 1.696, 16.317], [5.235, 5.704, 19.907], [8.354, 3.762, 24.631], [8.36, 1.904, 20.328], [2.196, 6.094, 13.466], [4.608, 2.301, 17.151], [4.18, 6.874, 14.406], [10.43, 6.669, 14.214], [2.049, 5.932, 17.41], [4.722, 8.062, 15.107], [7.335, 10.276, 13.328], [1.0, 2.261, 15.665], [7.286, 9.998, 15.819], [9.257, 7.178, 16.442], [7.314, 5.502, 20.357], [0.785, 0.245, 17.216], [1.25, 8.781, 19.727], [5.119, 7.859, 16.537], [7.326, 9.3, 14.514], [1.336, 10.404, 14.812], [8.548, 8.348, 14.271], [3.814, 9.325, 14.93], [4.447, 1.998, 18.642], [3.296, 6.066, 18.338], [2.728, 4.144, 14.077], [9.563, 0.774, 15.495], [1.991, 8.263, 13.361], [9.147, 6.962, 14.93], [0.55, 0.808, 15.822], [9.317, 5.475, 18.718], [2.063, 0.625, 19.976], [2.465, 5.781, 15.946]]}, "run_times": ["melt and quench of 2 cells with the learned potential PET-MAD, 64 runs (172 atoms): 2,131 to 17,304 s each on 4 vCPUs (AMD EPYC, Intel Xeon).", "r²SCAN relaxation, 128 runs (172 atoms): 285 to 2,963 s each on 16 vCPUs (AMD EPYC, Intel Xeon).", "HSE06 single point, 4 runs (172 atoms): 396 to 627 s each on 16 vCPUs (AMD EPYC)."]}